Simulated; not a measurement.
{"formula": "Al(OH)3", "space_group": "P2_1/c", "property": "one free layer's structure and bands, and the energy to peel it off the crystal", "method": {"name": "r²SCAN+rVV10, with HSE06 for the gap that is marked so", "program": "dft", "known_error": "In our tests its exfoliation energies lay within the wide scatter of measurements for three crystals and 35% under the one measurement for a fourth, the gaps of 11 monolayers were on average a fifth narrower than tunnelling spectra give on a substrate (which itself narrows them), and the ionisation energies of three dichalcogenides were within 0.15 eV of the usual values on a substrate, so that with the narrow gaps their affinities came out 0.4 to 0.6 eV too large, while wide-gap BN's ionisation energy was 1.5 eV too small. Those tests were all without HSE06."}, "notes": ["The layers touch through hydrogen atoms and may be held by hydrogen bonds, which hold none of the crystals in our tests.", "Here k is in the reciprocal vectors of the layer's cell.", "The layer's values leave out spin–orbit coupling.", "The shortest contact between the crystal's layers is O–H.", "The layer was relaxed with about 14 Å of vacuum between its images, keeping its symmetry, and wasn't tested for distortions or unstable vibrations. Its cell is converged to about 0.3% by its stress, with any steps made between relaxations in fixed cells.", "The space group and the ground state are the bulk crystal's, as are the sizes of the errors in the later notes, though their warnings about the method hold for the layer too.", "The remaining notes are on the crystal's structure and ground state.", "A real form can lie above another if it is made at high pressure or temperature. DFT can also misrank two forms, as r²SCAN puts rutile above anatase, and hcp Co above bcc.", "The gap in r²SCAN+rVV10 is typically 20 to 30% too narrow, by our tests."], "caution": "Some of these results are doubtful; see the notes after them.", "values": {"exfoliation_energy_meV_per_Å2": 48.3, "exfoliation_energy_meV_per_atom": 75, "layer_band_gap_eV": 5.38, "layer_gap_is_direct": null, "layer_least_direct_gap_eV": 5.41, "layer_least_direct_gap_at": "Γ", "layer_band_gap_hse06_eV": 6.2, "layer_ionisation_energy_eV": 6.29, "layer_electron_affinity_eV": 0.91, "layer_magnetic_order": "none", "layer_thickness_between_outermost_nuclei_Å": 3.95, "layer_strain_when_freed_percent": {"least": -0.9, "greatest": 1.2}, "layer_spacing_in_the_crystal_Å": 4.62, "shortest_contact_between_layers_Å": 1.88}, "structure": {"free_layer": {"layer_group_in_its_standard_setting": "p-1", "cell": {"a": 5.042, "b": 8.598, "gamma": 91.17}, "columns": ["element", "x", "y", "height_Å"], "atoms": [["Al", 0.9737, 0.3316, -0.039], ["Al", 0.4761, 0.1662, -0.038], ["Al", 0.5239, 0.8338, 0.038], ["Al", 0.0263, 0.6684, 0.039], ["O", 0.7846, 0.1894, -1.105], ["O", 0.2884, 0.3126, -1.044], ["O", 0.3702, 0.99, -1.032], ["O", 0.8656, 0.5091, -1.016], ["O", 0.8502, 0.8292, -0.991], ["O", 0.3421, 0.6782, -0.969], ["O", 0.6579, 0.3218, 0.969], ["O", 0.1498, 0.1708, 0.991], ["O", 0.1344, 0.4909, 1.016], ["O", 0.6298, 0.01, 1.032], ["O", 0.7116, 0.6874, 1.044], ["O", 0.2154, 0.8105, 1.105], ["H", 0.2782, 0.2876, -1.976], ["H", 0.9089, 0.5066, -1.949], ["H", 0.8127, 0.8013, -1.903], ["H", 0.8531, 0.0899, -1.35], ["H", 0.1876, 0.9599, -1.194], ["H", 0.432, 0.5802, -1.035], ["H", 0.568, 0.4198, 1.035], ["H", 0.8124, 0.0401, 1.194], ["H", 0.1469, 0.9101, 1.35], ["H", 0.1873, 0.1987, 1.903], ["H", 0.0911, 0.4934, 1.949], ["H", 0.7218, 0.7124, 1.976]], "relaxed_in": "r²SCAN+rVV10"}, "bulk_crystal": {"cell": {"a": 5.026, "b": 8.605, "c": 10.503, "beta": 118.28}, "sites": [["Al", "4e", 0.0298, 0.1653, 0.5035], ["Al", "4e", 0.4635, 0.6678, 0.4966], ["O", "4e", 0.1627, 0.6929, 0.8826], ["O", "4e", 0.2453, 0.1765, 0.3954], ["O", "4e", 0.2436, 0.5097, 0.1131], ["O", "4e", 0.2535, 0.6721, 0.6087], ["O", "4e", 0.2603, 0.0114, 0.8877], ["O", "4e", 0.3389, 0.1913, 0.1178], ["H", "4e", 0.0263, 0.7319, 0.7862], ["H", "4e", 0.0593, 0.0395, 0.8708], ["H", "4e", 0.2579, 0.5057, 0.2091], ["H", "4e", 0.2935, 0.0957, 0.1509], ["H", "4e", 0.3333, 0.0802, 0.3849], ["H", "4e", 0.386, 0.7044, 0.7084]], "relaxed_in": "r²SCAN+rVV10", "starting_structure": "a measured one from the Crystallography Open Database"}}, "ground_state": {"method": "r²SCAN+rVV10", "program": "dft", "energy_above_hull_meV_per_atom": 12, "magnetic_order": "none"}, "notes_on_the_results": {"notes": ["The layer's gap comes out indirect, with its valence top at k = (0.5, −0.5) and its conduction bottom at Γ, but by under 0.1 eV, too little for the method to settle.", "In HSE06, by the DFT code, at the same positions and without spin–orbit coupling, the layer's gap is 6.20 eV, direct or nearly so. The crystal's gap in HSE06 is 7.32 eV.", "The lowest empty level lies so near the vacuum's that it may be a diffuse state, which spreads out from the layer's faces. Its depth, and so the gap and the affinity, can depend much on the functional.", "The remaining notes are on the crystal's structure and ground state.", "The crystal lies 12 meV per atom above another structure of this formula, one from the Materials Project in space group P2_12_12_1."]}, "run_times": {"this_property": ["r²SCAN+rVV10 single point, 10 runs: from 6 s to 16 s (both of those: 56 atoms, 45 k-points) on 16 vCPUs (AMD EPYC), summing to 95 s.", "r²SCAN+rVV10 relaxation in a fixed cell, 7 runs: from 6 s (28 atoms, 15 k-points, cell with vacuum, 6 steps) to 21 s (56 atoms, 45 k-points, 7 steps) on 16 vCPUs (AMD EPYC), summing to 75 s.", "r²SCAN+rVV10 single point with band energies, 2 runs (28 atoms, 15 k-points, cell with vacuum): 10 s (bands at 59 k-points) and 10 s (bands at 50 k-points) on 16 vCPUs (AMD EPYC).", "HSE06 single point with band energies (28 atoms, 8 k-points, bands at 1 k-point, cell with vacuum): 17 s on 32 vCPUs (Intel Xeon).", "HSE06 single point with band energies (56 atoms, 16 k-points, bands at 2 k-points): 15 s on 16 vCPUs (AMD EPYC).", "Together these used 64 vCPU-minutes."]}}